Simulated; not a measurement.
{"subject": "2H-WSe₂ with Ta on 4.17% of the W sites (6.7×10²⁰ cm⁻³)", "series": ["Dopants on 4.17% of the W sites of 2H-WSe₂ (6.7×10²⁰ cm⁻³)", "Ta on W in 2H-WSe₂"], "host": {"name": "2H-WSe₂", "space_group": "P6_3/mmc", "conventional_vectors_ang": {"a": [3.3, 0.0, 0.0], "b": [-1.65, 2.858, 0.0], "c": [0.0, 0.0, 13.151]}, "about": "Its lattice was relaxed beforehand in our DFT code, with r²SCAN+rVV10. It's the bulk layered crystal, and not a monolayer. Where the cell has several layers, only one holds a dopant.", "conduction_edge_at": "0.54 of the way from Γ to K", "valence_edge_at": "Γ"}, "cell": {"about": "One neutral dopant in a periodic cell with the undoped lattice, so the dopants form an ordered array, all of them substitutional, with no pairs, clusters or compensating defects. It doesn't show whether so much can be dissolved, or how much of it would be active in a real sample. In particular, one neutral dopant can't form a negative DX centre by taking another's electron.", "formula": "W23Se48Ta", "nearest_dopants_apart_ang": 11.4, "vectors_ang": [[-9.9, -5.716, 0.0], [-9.9, 5.716, 0.0], [0.0, 0.0, -13.151]]}, "structure": {"method": "r²SCAN+rVV10 in VASP 6.6.1 (our patched build), on a k-mesh of 3×3×3, through Γ, with our own optimiser. PBEsol first relaxed 6 starts with no symmetry in a cell of 72 atoms: the dopant on its site, with its neighbours moved out or in, with a bond broken in either of two ways, and shaken. r²SCAN+rVV10 then relaxed the lowest few there, each with the symmetry that it nearly had, and the best once more with no symmetry and a bond stretched. A form with less symmetry is taken only if it's lower by about 0.03 eV. In r²SCAN+rVV10, a dopant whose valence differs from the replaced atom's began with a moment, and unless one is given lost it, or was lower without it. A hybrid's own relaxation, which wasn't run, might trap a carrier that this leaves free.", "site": "W site, beside 6 Se", "point_group": "-6m2", "keeps_the_site's_symmetry": true, "dopant's_move_ang": 0.0, "bonds_ang": ["Se 2.565", "Se 2.565", "Se 2.565", "Se 2.565", "Se 2.565", "Se 2.565"], "the_replaced_atom's_bonds_ang": ["Se 2.533", "Se 2.533", "Se 2.533", "Se 2.533", "Se 2.533", "Se 2.533"], "atoms_near_the_dopant_ang": ["Ta 0.000 0.000 0.000", "Se -1.678 -0.969 1.681", "Se -1.678 -0.969 -1.681", "Se 0.000 1.937 1.681", "Se 0.000 1.937 -1.681", "Se 1.678 -0.969 1.681", "Se 1.678 -0.969 -1.681", "W -3.316 -0.005 0.000", "W 1.662 -2.869 0.000", "W -1.662 -2.869 0.000", "W 1.654 2.874 0.000", "W -1.654 2.874 0.000", "W 3.316 -0.005 0.000", "Se 0.000 -3.807 1.664", "Se 0.000 -3.807 -1.664", "Se 3.296 1.903 1.664", "Se 3.296 1.903 -1.664", "Se -3.297 1.903 1.664", "Se -3.297 1.903 -1.664"]}, "lattice_strain": {"method": "r²SCAN+rVV10 in VASP 6.6.1 (our patched build): the doped cell's stress, less the undoped cell's and corrected for the plane waves' cutoff and the forces left on its atoms, over the host's stiffness. This is the strain that would free the cell, to first order, averaged over the dopant's orientations. It includes the free carriers' own effect. The bands below are at the undoped lattice, and the gap's further change is the undoped host's under this strain, in r²SCAN+rVV10.", "known_error": "Against measured lattices, for 17 dopants in Si, Ge, diamond, GaAs, GaSb and two oxides, the median error in the strain over the dopants' density was 0.25 Å³, or 9%, with every sign right, which passed our check. In those oxides, Nb's in SrTiO₃ was 1% too large, and Sn's in In₂O₃ 37% too small. It has no layered host. ", "mean_linear_strain_percent": -0.011, "by_axis_percent": {"across c": 0.281, "along c": -0.597}, "linear_strain_over_the_dopants'_density_ang3": -0.17, "gap's_further_change_eV": -0.031}, "bands": {"method": "Each method is a self-consistent run in VASP 6.6.1 (our patched build) on the structure above, with a Gaussian smearing of 0.08 eV and no spin–orbit coupling. Our own script unfolds its orbitals by projecting them on the host's Bloch states. A doped cell's band edge is where most of the weight of the host's edge state has gone, so the dopant's own states may lie in the gap beyond it. Where the dopant splits degenerate states, an edge or valley is the mean of those that fold onto one k-point of the cell. Changes are from the same cell with no dopant, and an edge's own shift is against the mean potential at the cores of the host's atoms beyond the dopant's neighbours. A share on an atom is that of the weight within all the atoms' spheres. Carriers count as free where over half of their orbital (or 35%, if that gives a whole number of them) lies on the host's few states nearest the edge, or nearly all on its nearest dozen, and the edge itself holds some. Two filled orbitals that share one such state evenly count as one. The plane waves reach 330 eV, with the PAW files Se_GW, Ta_pv and W_sv. The undoped host's Fermi surface for that many carriers comes from fine k-meshes of its primitive cell, in the same method, at 0 K, and gives the rigid bands' values. The unfolded band's shift and slope at 4 pairs of k-points then give the values with the dopant, and those with the same carriers in a uniform background in its place. Those points lie away from the array's Bragg planes, on HSE06's surface for the nearest of 0.5, 1, 2 or 3 carriers in the cell. An ordered array also slows an orbital just by mixing in the host's states that it folds nearby, as a random alloy wouldn't. So the slope is divided by that which the same mixture of up to 14 of the nearest would have in the rigid bands. The Fermi level and the edges keep the array's repulsion between those states, except among nearly level ones, whose mean is taken. The optical mass is ne²/ε₀ωp², with ωp unscreened, so a measured plasma edge lies lower by about √ε∞. It has no enhancement by phonons. None of these functionals has the carriers' dynamical screening, which narrows a real doped crystal's gap, and only the hybrid has part of their exchange.", "known_error": "The masses missed our check against measured plasma energies: for 10 pairs of host and dopant, HSE06's median error was 32%, and the meta-GGAs' 19 to 34%. In HSE06, Mo in In₂O₃ got no mass, and counts as a miss. P in Ge was within 1%, Sn in In₂O₃ about 10% too light, C in GaAs 45% too heavy, and Nb in SrTiO₃ 65% too light. Two labs' masses for Al in ZnO themselves differ by a factor of 1.8. The rise of the absorption edge, or of the Fermi level over the valence edge, missed our check: for 10 donors in oxides and GaN, HSE06's was always above the measured one, by a median of 0.24 eV, or 82%, and the meta-GGAs' by 0.23 to 0.29 eV. It had the right order in 39 of the 41 pairs of one lab's samples that differ by over 0.05 eV. The gap's narrowing by carriers missed our check: for Si in β-Ga₂O₃ and Zn in GaAs, HSE06 gave only about 12% of that inferred from measurements, and the meta-GGAs about 5%. In our tests on F in ZnO and Al in Si, a cutoff of 620 eV with finer grids moved the meta-GGAs' change of gap, Fermi level and mass by at most 1%. For Al in 54 atoms of Si, a finer k-mesh moved HSE06's by 3%, 1% and under 1%. The array's shape matters. For 147 dopants in two shapes of cell, scaled to one concentration, r²SCAN's change of gap differed by a median of 0.012 eV (28% of it), and for one in ten by over 0.04 eV, or more than its own size. Between two shapes of cell, for 120 donors and acceptors in r²SCAN, the dopant's effect on the Fermi level differed by a median of 0.006 eV (2% of its depth), and for one in ten by over 0.04 eV (9%). Its effect on the mass differed by under 4% of the mass for nine in ten. ", "HSE06, a screened hybrid": {"k_mesh": "2×2×2, shifted off Γ", "spin": "It was run without spin.", "outcome": "Each dopant gives 1 free hole to the host's valence band, or 6.7×10²⁰ cm⁻³.", "undoped_gap_eV": 1.497, "gap_change_eV": -0.07, "conduction_edge": {"shift_eV": 0.038, "weight_kept_percent": 98, "on_the_dopant_percent": 0.5}, "valence_edge": {"shift_eV": 0.108, "weight_kept_percent": 97, "on_the_dopant_percent": 3.4}, "next_valleys": [{"band": "conduction", "at": "0.25 of the way from K to H", "from_the_edge_when_undoped_eV": 0.256, "change_eV": 0.016}, {"band": "valence", "at": "K", "from_the_edge_when_undoped_eV": 0.19, "change_eV": -0.026}], "free_holes": {"with_the_dopant": {"fermi_level_below_the_valence_edge_eV": 0.276, "fermi_level_below_the_conduction_edge_eV": 1.703, "optical_mass_in_electron_masses": 0.763, "unscreened_plasma_energy_eV": 1.1}, "undoped_in_a_uniform_background": {"gap_change_eV": -0.03, "fermi_level_below_the_valence_edge_eV": 0.31, "optical_mass_in_electron_masses": 0.733, "unscreened_plasma_energy_eV": 1.12}, "undoped_with_rigid_bands": {"fermi_level_below_the_valence_edge_eV": 0.295, "optical_mass_in_electron_masses": 0.754, "optical_mass_by_axis": {"across c": 0.662, "along c": 1.04}, "unscreened_plasma_energy_eV": 1.11, "states_at_the_fermi_level_per_eV_cm3": 5.2e+21}}, "band_at_the_fermi_surface": {"slope_over_the_undoped_band's": 0.99, "at_each_pair_of_k_points": [0.99, 0.99, 0.99, 0.99], "with_only_the_seven_nearest_put_down_to_the_array": 0.95, "with_the_array's_own_slowing": 0.92, "weight_kept_percent": 85, "on_the_dopant_percent": 6.0, "mostly_in_its_shell": "d", "on_the_replaced_atom_when_undoped_percent": 3.1}}, "r²SCAN, a meta-GGA": {"k_mesh": "5×5×5, through Γ", "spin": "It was run without spin.", "outcome": "Each dopant gives 1 free hole to the host's valence band, or 6.7×10²⁰ cm⁻³.", "undoped_gap_eV": 1.136, "gap_change_eV": -0.034, "conduction_edge": {"shift_eV": 0.035, "weight_kept_percent": 98, "on_the_dopant_percent": 0.5}, "valence_edge": {"shift_eV": 0.069, "weight_kept_percent": 96, "on_the_dopant_percent": 3.5}, "next_valleys": [{"band": "conduction", "at": "0.25 of the way from K to H", "from_the_edge_when_undoped_eV": 0.255, "change_eV": 0.019}, {"band": "valence", "at": "K", "from_the_edge_when_undoped_eV": 0.225, "change_eV": -0.049}], "free_holes": {"with_the_dopant": {"fermi_level_below_the_valence_edge_eV": 0.259, "fermi_level_below_the_conduction_edge_eV": 1.361, "optical_mass_in_electron_masses": 0.871, "unscreened_plasma_energy_eV": 1.03}, "undoped_in_a_uniform_background": {"gap_change_eV": 0.008, "fermi_level_below_the_valence_edge_eV": 0.293, "optical_mass_in_electron_masses": 0.832, "unscreened_plasma_energy_eV": 1.06}, "undoped_with_rigid_bands": {"fermi_level_below_the_valence_edge_eV": 0.294, "optical_mass_in_electron_masses": 0.83, "optical_mass_by_axis": {"across c": 0.752}, "unscreened_plasma_energy_eV": 1.06, "states_at_the_fermi_level_per_eV_cm3": 5.3e+21}, "rigid_bands'_change_with_spin_orbit_coupling": {"fermi_level's_depth_eV": -0.056, "optical_mass_percent": -10}}, "band_at_the_fermi_surface": {"slope_over_the_undoped_band's": 0.95, "at_each_pair_of_k_points": [0.96, 0.95, 0.95, 0.95], "with_only_the_seven_nearest_put_down_to_the_array": 0.92, "with_the_array's_own_slowing": 0.88, "weight_kept_percent": 84, "on_the_dopant_percent": 6.3, "mostly_in_its_shell": "d", "on_the_replaced_atom_when_undoped_percent": 3.1}}, "TASK, a meta-GGA made for band gaps": {"k_mesh": "5×5×5, through Γ", "spin": "It was run without spin.", "outcome": "Each dopant gives 1 free hole to the host's valence band, or 6.7×10²⁰ cm⁻³.", "undoped_gap_eV": 1.395, "gap_change_eV": -0.047, "conduction_edge": {"shift_eV": 0.033, "weight_kept_percent": 97, "on_the_dopant_percent": 0.4}, "valence_edge": {"shift_eV": 0.08, "weight_kept_percent": 96, "on_the_dopant_percent": 3.7}, "next_valleys": [{"band": "conduction", "at": "0.25 of the way from K to H", "from_the_edge_when_undoped_eV": 0.096, "change_eV": 0.026}, {"band": "valence", "at": "K", "from_the_edge_when_undoped_eV": 0.222, "change_eV": -0.049}], "free_holes": {"with_the_dopant": {"fermi_level_below_the_valence_edge_eV": 0.262, "fermi_level_below_the_conduction_edge_eV": 1.611, "optical_mass_in_electron_masses": 0.833}, "undoped_in_a_uniform_background": {"gap_change_eV": 0.004, "fermi_level_below_the_valence_edge_eV": 0.3, "optical_mass_in_electron_masses": 0.79, "unscreened_plasma_energy_eV": 1.08}, "undoped_with_rigid_bands": {"fermi_level_below_the_valence_edge_eV": 0.3, "optical_mass_in_electron_masses": 0.789, "optical_mass_by_axis": {"across c": 0.706, "along c": 1.04}, "unscreened_plasma_energy_eV": 1.08, "states_at_the_fermi_level_per_eV_cm3": 5.3e+21}}, "band_at_the_fermi_surface": {"slope_over_the_undoped_band's": 0.95, "at_each_pair_of_k_points": [0.94, 0.95, 0.95, 0.95], "with_only_the_seven_nearest_put_down_to_the_array": 0.91, "with_the_array's_own_slowing": 0.87, "weight_kept_percent": 81, "on_the_dopant_percent": 6.6, "mostly_in_its_shell": "d", "on_the_replaced_atom_when_undoped_percent": 3.1}}, "LAK, a meta-GGA made for gaps and bonding": {"k_mesh": "5×5×5, through Γ", "spin": "It was run without spin.", "outcome": "Each dopant gives 1 free hole to the host's valence band, or 6.7×10²⁰ cm⁻³.", "undoped_gap_eV": 1.201, "gap_change_eV": -0.041, "conduction_edge": {"shift_eV": 0.036, "weight_kept_percent": 98, "on_the_dopant_percent": 0.5}, "valence_edge": {"shift_eV": 0.077, "weight_kept_percent": 96, "on_the_dopant_percent": 3.5}, "next_valleys": [{"band": "conduction", "at": "0.25 of the way from K to H", "from_the_edge_when_undoped_eV": 0.262, "change_eV": 0.021}, {"band": "valence", "at": "K", "from_the_edge_when_undoped_eV": 0.222, "change_eV": -0.04}], "free_holes": {"with_the_dopant": {"fermi_level_below_the_valence_edge_eV": 0.268, "fermi_level_below_the_conduction_edge_eV": 1.427, "optical_mass_in_electron_masses": 0.841}, "undoped_in_a_uniform_background": {"gap_change_eV": 0.001, "fermi_level_below_the_valence_edge_eV": 0.302, "optical_mass_in_electron_masses": 0.801, "unscreened_plasma_energy_eV": 1.08}, "undoped_with_rigid_bands": {"fermi_level_below_the_valence_edge_eV": 0.3, "optical_mass_in_electron_masses": 0.801, "optical_mass_by_axis": {"across c": 0.728, "along c": 1.0}, "unscreened_plasma_energy_eV": 1.08, "states_at_the_fermi_level_per_eV_cm3": 5.2e+21}}, "band_at_the_fermi_surface": {"slope_over_the_undoped_band's": 0.95, "at_each_pair_of_k_points": [0.95, 0.95, 0.95, 0.95], "with_only_the_seven_nearest_put_down_to_the_array": 0.92, "with_the_array's_own_slowing": 0.88, "weight_kept_percent": 84, "on_the_dopant_percent": 6.2, "mostly_in_its_shell": "d", "on_the_replaced_atom_when_undoped_percent": 3.1}}}, "run_times": ["PBEsol relaxation of a doped cell in VASP, 6 runs (72 atoms): 430 to 1,263 s each on 16 vCPUs (AMD EPYC, Intel Xeon).", "r²SCAN+rVV10 relaxation of a doped cell in VASP, 2 runs (72 atoms): 855 to 2,257 s each on 32 vCPUs (AMD EPYC, Intel Xeon).", "r²SCAN bands of the doped cell in VASP (72 atoms): 1,296 s on 32 vCPUs (Intel Xeon).", "r²SCAN+rVV10 stress of the doped cell in VASP (72 atoms): 1,752 s on 32 vCPUs (Intel Xeon).", "r²SCAN+rVV10 stress of the undoped cell in VASP (72 atoms): 1,386 s on 32 vCPUs (AMD EPYC).", "r²SCAN bands of the undoped cell in VASP (72 atoms): 1,111 s on 32 vCPUs (Intel Xeon).", "r²SCAN bands of the undoped cell with carriers in a uniform background in VASP (72 atoms): 1,210 s on 32 vCPUs (AMD EPYC).", "TASK bands of the doped cell in VASP (72 atoms): 1,173 s on 32 vCPUs (Intel Xeon).", "TASK bands of the undoped cell in VASP (72 atoms): 969 s on 32 vCPUs (AMD EPYC).", "TASK bands of the undoped cell with carriers in a uniform background in VASP (72 atoms): 1,199 s on 32 vCPUs (AMD EPYC).", "LAK bands of the doped cell in VASP (72 atoms): 1,124 s on 32 vCPUs (AMD EPYC).", "LAK bands of the undoped cell in VASP (72 atoms): 1,109 s on 32 vCPUs (AMD EPYC).", "LAK bands of the undoped cell with carriers in a uniform background in VASP (72 atoms): 883 s on 32 vCPUs (AMD EPYC).", "HSE06 bands of the doped cell in VASP (72 atoms): 9,265 s on 32 vCPUs (Intel Xeon).", "HSE06 bands of the undoped cell in VASP (72 atoms): 11,170 s on 32 vCPUs (AMD EPYC).", "HSE06 bands of the undoped cell with carriers in a uniform background in VASP (72 atoms): 10,249 s on 32 vCPUs (AMD EPYC)."]}